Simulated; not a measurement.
{"formula": "Ba4SnSb4", "space_group": "P4_2/nmc", "property": "orbital make-up of the electronic states", "method": {"name": "r²SCAN+rVV10, with Löwdin's projections of the states", "program": "our DFT code", "known_error": "In our tests on 61 crystals, our DFT code and VASP agreed within 0.05 eV on a centre and 1 point on a share nine times in ten, but another choice of orbitals often changes a share by 10 to 60% of itself, and typically moves a centre by 0.1 eV, or by 0.3 for an early metal's d and 0.7 for a metal's p."}, "notes": ["Our DFT code projects the states on free atoms' orbitals, made orthogonal by Löwdin's method, and our own script averages over energy, so counts and shares are approximate.", "A shell's centre is the mean energy of the middle 80% of its filled states, over all its element's atoms, and its marks are the means around their 10% and 90% points. Its count includes its share of the bonds, so a formally empty shell has one too.", "Energies are from the valence-band top, and states are counted down to −17 eV. A shell may have gaps between its marks, so its centre is a mean and needn't be a level. Weight in a distant band can pull a mark far out, and the centre too.", "The shares of the highest filled and the lowest empty state are means over any states that are degenerate with them. Those within 0.3 eV can differ, since a flatter band nearby can outweigh that state.", "The rest of the states lies in shells that aren't named, such as most elements' outer s, or in no orbital, as between the atoms. Most metals' empty p shells aren't projected on, so their neighbours' counts and shares take in part of that weight.", "The empty d shell of Ba is projected on for the shares, and not for the counts.", "The d shell of Ba is wide enough to take in part of the neighbours' states, so its weight in the filled states can be too high.", "These states are calculated without spin–orbit coupling, which would split Ba 5p, Sb 5p and Sn 5p, and could mix or swap the make-up of the band edges.", "The remaining notes are on the crystal's structure and ground state.", "With spin–orbit coupling a gap in r²SCAN+rVV10 is usually too narrow, so it needn't be nearer the real one than the gap without."], "caution": "The crystal's structure or ground state is in some doubt; see the notes after the results.", "structure": {"origin_choice": 2, "cell": {"a": 10.052, "c": 7.316}, "sites": [["Ba", "8g", 0.25, 0.0156, 0.5587], ["Sn", "2a", 0.75, 0.25, 0.75], ["Sb", "8g", 0.25, 0.5144, 0.0378]], "relaxed_in": "r²SCAN+rVV10", "starting_structure": "a calculated one from the Alexandria database"}, "values": {"filled_shells": {"Ba 5p": {"electrons_per_atom": 6.0, "centre_eV": -13.58, "lower_mark_eV": -13.7, "upper_mark_eV": -13.4}, "Sn 5s": {"electrons_per_atom": 1.4, "centre_eV": -8.09, "lower_mark_eV": -10.3, "upper_mark_eV": -6.0}, "Sn 5p": {"electrons_per_atom": 2.7, "centre_eV": null, "lower_mark_eV": null, "upper_mark_eV": -2.3}, "Sb 5s": {"electrons_per_atom": 1.7, "centre_eV": -8.33, "lower_mark_eV": -9.6, "upper_mark_eV": -5.8}, "Sb 5p": {"electrons_per_atom": 4.5, "centre_eV": -1.34, "lower_mark_eV": -3.4, "upper_mark_eV": -0.5}}, "shares_within_0.3_eV_of_the_valence_band_top_percent": {"Sb 5p": 84, "Ba 5d": 13, "the rest": 3}, "shares_within_0.3_eV_of_the_conduction_band_bottom_percent": {"Ba 5d": 52, "Sb 5p": 31, "Sn 5s": 7, "Sn 5p": 2, "Sb 5s": 2, "the rest": 7}, "shares_of_the_highest_filled_state_percent": {"Sb 5p": 89, "Ba 5d": 7, "the rest": 3}, "shares_of_the_lowest_empty_state_percent": {"Ba 5d": 54, "Sb 5p": 33, "Sn 5s": 6, "Sb 5s": 1, "the rest": 5}}, "ground_state": {"method": "r²SCAN+rVV10", "program": "our DFT code", "energy_above_hull_meV_per_atom": 16, "magnetic_order": "none"}, "notes_on_the_results": {"notes": ["Part of Sn 5p lies far down, among the s bands, which pull its lower mark down to −9.1 eV, and can pull its centre too, which comes out at −4.05 eV, so neither is given as a value.", "The highest energy at which Ba 5p holds most of the states is −13.41 eV, and the next band begins 3.25 eV above that.", "The remaining notes are on the crystal's structure and ground state.", "In r²SCAN+rVV10, a gap as narrow as this crystal's is often half the real one, or less."]}, "run_times": {"this_property": ["Our DFT code, r²SCAN+rVV10 single point with density of states, 2 runs (18 atoms, 36 k-points, 288-point k-mesh for the density of states): 63 to 72 s each on 16 vCPUs (AMD EPYC).", "Of these, the runs added for the analysis of the shells (methods run: r²SCAN+rVV10) used 17 vCPU-minutes.", "Of these, the runs added for the analysis of the band edges (methods run: r²SCAN+rVV10) used 19 vCPU-minutes.", "A calculation may also rest on runs that weren't added for it."]}}